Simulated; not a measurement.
{"formula": "AuAlS2", "space_group": "C2", "property": "Bader charges", "method": {"name": "r²SCAN, with Bader's analysis of the density", "program": "our DFT code", "known_error": "In our tests on over 100 crystals, our DFT code's and VASP's mean charges of an element differed by 0.01 e in the median, and by about 0.3 e at most, in perchlorates, where our DFT code's match a calculation with all the electrons."}, "notes": ["A Bader charge is not an oxidation state: in a salt it's usually smaller, and in an alloy it also counts how the atoms share the space.", "Our own script averages the atoms' charges, and gives any maximum of the density on a bond between two like atoms of a non-metal or metalloid to those atoms.", "The values leave out spin–orbit coupling.", "The remaining notes are on the crystal's structure and ground state.", "The gap in r²SCAN is typically 20 to 30% too narrow, by our tests.", "With spin–orbit coupling a gap in r²SCAN is usually too narrow, so it needn't be nearer the real one than the gap without."], "structure": {"cell": {"a": 8.61, "b": 9.415, "c": 6.199, "beta": 134.19}, "sites": [["Au", "4c", 0.2343, 0, 0.2438], ["Al", "2a", 0, 0.4849, 0], ["Al", "2b", 0, 0.2445, 0.5], ["S", "4c", 0.2, 0.3414, 0.9742], ["S", "4c", 0.2231, 0.6319, 0.4034]], "relaxed_in": "r²SCAN", "starting_structure": "a calculated one from the Alexandria database"}, "values": {"mean_charges_e": {"Au": 0.1, "Al": 2.34, "S": -1.22}, "mean_basin_volumes_Å3": {"Au": 25.0, "Al": 5.3, "S": 29.9}}, "ground_state": {"method": "r²SCAN", "program": "our DFT code", "energy_above_hull_meV_per_atom": 76, "magnetic_order": "none"}, "notes_on_the_results": {"notes": ["The remaining notes are on the crystal's structure and ground state.", "The crystal lies 76 meV per atom above another structure of this formula, one from OQMD in space group R-3m."]}, "run_times": {"this_property": ["Our DFT code, r²SCAN single point with Bader charges (8 atoms, 6×6×6 k-mesh): 12 s on 4 vCPUs (AMD EPYC)."]}}